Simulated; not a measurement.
{"formula": "Zr3CoNiIrAl3", "space_group": "P-6", "property": "surface energy and work function", "of": {"face": "(1 1 -2 1)", "terminations": ["NiAl, with Zr at 0.46 Å beneath it as cut", "CoIr, with 2 Zr at 0.22 Å beneath it as cut"]}, "method": {"name": "r²SCAN on a slab", "program": "dft", "known_error": "In our r²SCAN tests on four faces of Fe and Ni, work functions were 0.25 to 1.0 eV too low, and Fe's mean surface energy matched measurement; other magnets' are untested."}, "notes": ["The slab was started in the crystal's magnetic order, and no other was tried at the face.", "The surface stress is rough: in our test on one face of a metal, it went from 0.8 to 1.9 N/m with the mesh and the thickness.", "The moments are sizes, for each element's outermost atoms, however deep those lie. Each is within a sphere whose radius is about 0.4 of its atom's shortest bond, so a change in that bond at the face changes the value by that alone.", "The slab's two sides differ, so its energy and stress are their means, and any pair of numbers is in the order of the terminations.", "The slab is bare and stoichiometric. A learned potential (PET-OMat) chose its cut and starting positions, from which r²SCAN relaxed it, with its middle held. A reconstruction may have been missed, and no other thickness was tried.", "The values leave out spin–orbit coupling.", "The remaining notes are on the crystal's structure and ground state.", "r²SCAN puts the magnetic metals Cr, Fe and Co too low in energy beside many of their compounds, so one that has been made can seem unstable, most of all where that element is among its competing phases.", "r²SCAN can give a metal moments that are too large, or that the real one lacks, and can choose the wrong order."], "values": {"mean_surface_energy_J_per_m2": 1.97, "work_function_eV": [4.32, 4.16], "mean_tensile_surface_stress_averaged_over_directions_N_per_m": 1.8, "outer_atoms_move_out_from_slab_middle_A": [{"Al": -0.12, "Ni": -0.26}, {"Ir": -0.12, "Co": -0.26}], "moment_within_spheres_of_topmost_atoms_μB": [{"Co": 0.9}, {"Co": 0.78}], "their_moment_within_spheres_in_the_crystal_μB": [{"Co": 0.98}, {"Co": 0.98}]}, "structure": {"cell": {"a": 7.045, "c": 3.413}, "sites": [["Zr", "3j", 0.3245, 0.0706, 0], ["Co", "1b", 0, 0, 0.5], ["Ni", "1c", "1/3", "2/3", 0], ["Ir", "1f", "2/3", "1/3", 0.5], ["Al", "3k", 0.0862, 0.6667, 0.5]], "relaxed_in": "r²SCAN", "starting_structure": "a calculated one from the Open Quantum Materials Database", "slab": {"atoms": 45, "thickness_A": 12.3, "surface_cell": {"a": 7.83, "b": 7.83, "gamma": 102.4}}}, "ground_state": {"method": "r²SCAN", "program": "dft", "energy_above_hull_meV_per_atom": 17, "magnetic_order": "ferromagnetic"}, "notes_on_the_results": {"notes": ["The cut breaks 15.0 Zr–Al (2.97 to 3.06 Å), 5.0 Ni–Al (2.44 Å), 5.0 Zr–Co (2.69 Å), 5.0 Zr–Ir (2.77 Å), 5.0 Zr–Zr (3.41 Å), 3.3 Al–Al (3.02 Å), 1.7 Co–Al (2.70 Å), 1.7 Ir–Al (2.70 Å) and 1.7 Zr–Ni (2.88 Å) bonds per nm², for the two new faces together."]}, "run_times": {"this_property": ["The learned potential PET-OMat, first guess at the structure, which DFT may not use (9 atoms): 7 s on 4 vCPUs (AMD EPYC).", "The learned potential PET-OMat, screening and relaxations of candidate slabs, 3 runs (at most 96 atoms): from 42 s (1 face) to 3.5 min (11 faces) on 16 vCPUs, summing to 5.3 min.", "r²SCAN relaxation in a fixed cell, 4 runs (spin-polarised, cell with vacuum): from 1.7 min (27 atoms, 33 k-points, 9 steps) to 3.8 min (45 atoms, 25 k-points, 6 steps) on 16 vCPUs, summing to 12 min.", "r²SCAN single point, 8 runs (spin-polarised): from 33 s (9 atoms, 1,520 k-points) to 5.6 min (36 atoms, 64 k-points, cell with vacuum) on 16 vCPUs, summing to 16 min.", "Together these used 9.0 vCPU-hours.", "These runs were for 4 cuts of its faces together."]}}